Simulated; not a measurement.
{"formula": "Cs4Ho3ErSe8", "space_group": "R-3m", "property": "relaxed structure and formation energy", "method": {"name": "r²SCAN+rVV10", "program": "our DFT code"}, "notes": ["A learned potential took the relaxation's first steps, and DFT finished it. No distortion of lower symmetry was looked for, except any that an order of spins or orbitals brings, so the crystal may be unstable against one.", "The hull is built from a list of measured and predicted phases of these elements, in the same method. Most of those were relaxed by a learned potential and then loosely by DFT, which in a few left the potential's cell as it was.", "A label such as Cs1 counts that element's sites, in the structure's order.", "The formation energy is relative to bcc Cs, hcp Ho (taken without spin, though weak 5d moments would lower that metal by about 20 meV per atom in r²SCAN with 4f frozen), hcp Er (taken without spin, though weak 5d moments would lower that metal by about 20 meV per atom in r²SCAN with 4f frozen) and trigonal Se.", "Our list of phases has no other structure of this formula, so none was compared.", "Ho and Er are calculated as trivalent, with their 4f electrons held in the core, so those moments and levels are left out. Their PAW files are pslibrary's, regenerated with an added f projector that was set by agreement with VASP.", "Holding 4f in the core leaves false steps in formation energy from one lanthanide to the next. The energy above the hull mostly cancels these steps. A frozen 4f shell overstates the lanthanides' contraction. In our r²SCAN tests against measured cells, insulators' volumes were typically 2% too large with Pr or Nd and 1 to 2% too small with Dy to Tm, against 0.5% too large with Y, La or Lu.", "The gap in r²SCAN+rVV10 is usually too narrow, but the 4f levels that are left out, above all Pr's and Tb's, can really lie inside a wide gap, and make the real one narrower still."], "caution": "Some of these results are doubtful; see the notes after them.", "structure": {"cell": {"a": 8.357, "c": 24.917}, "sites": [["Cs", "3a", 0, 0, 0], ["Cs", "9e", 0.5, 0, 0], ["Ho", "9d", 0.5, 0, 0.5], ["Er", "3b", 0, 0, 0.5], ["Se", "6c", 0, 0, 0.2286], ["Se", "18h", 0.1662, 0.8338, 0.5618]], "relaxed_in": "r²SCAN+rVV10", "before_relaxation": {"source": "a calculated one from the Alexandria database", "space_group": "R-3m", "cell": {"a": 8.494, "c": 25.115}, "sites": [["Cs", "3a", 0, 0, 0], ["Cs", "9e", 0.5, 0, 0], ["Ho", "9d", 0.5, 0, 0.5], ["Er", "3b", 0, 0, 0.5], ["Se", "6c", 0, 0, 0.2282], ["Se", "18h", 0.1662, 0.8338, 0.5615]]}}, "values": {"formation_energy_eV_per_atom": -2.038, "energy_above_hull_meV_per_atom": 2, "band_gap_eV": 2.09, "density_g_per_cm3": 6.03, "volume_Å3_per_atom": 31.39, "magnetic_order_without_4f_moments": "none", "dimensions_of_bonding": 3, "is_polar": false, "nearest_neighbours_Å": {"Er–Se": 2.86, "Ho–Se": 2.86, "Cs–Se": 3.55}, "neighbours": {"Cs1": "6 Se at 3.56 Å", "Cs2": "6 Se at 3.55 Å", "Ho": "6 Se (2 at 2.86 and 4 at 2.87 Å) [HoSe₆ octahedron, angles 86 to 94°]", "Er": "6 Se at 2.86 Å [ErSe₆ octahedron, angles 86 to 94°]", "Se1": "3 Ho at 2.86 Å and 3 Cs at 3.55 Å", "Se2": "1 Er at 2.86 Å, 2 Ho at 2.87 Å and 3 Cs (2 at 3.55 and 1 at 3.56 Å)"}, "lowest_mixture_of_other_formulas": [{"formula": "CsHoSe2", "space_group": "P6_3/mmc", "share_of_atoms": 0.75, "formation_energy_eV_per_atom": -2.042, "structure_is_by_analogy": true}, {"formula": "CsErSe2", "space_group": "R-3m", "share_of_atoms": 0.25, "formation_energy_eV_per_atom": -2.033, "structure_is_by_analogy": true}], "energy_above_that_mixture_meV_per_atom": 2}, "notes_on_the_results": {"notes": ["Through its 6 Se, Ho shares edges with 4 Ho and 2 Er. Through its 6 Se, Er shares edges with 6 Ho. That count leaves out Cs.", "No moments survive from a start with parallel spins.", "Whether the band gap is direct is left open, since the calculated cell is nearly 4 copies of a smaller one, whose bands it folds together."], "on_the_method": {"known_error": "On compounds with a large volume per atom in our tests, it missed measured formation enthalpies by 0.06 eV per atom and volumes by 1.7% on average. Its competing phases and elements may have used any of our builds. Put on one zero, their energies agreed within 0.13 meV per atom in nine of ten, but about one magnetic run in fifty ended in another state."}}, "run_times": {"relaxation_and_ground_state": ["The learned potential PET-OMat, first guess at the structure, which DFT may not use (16 atoms): 12 s on 4 vCPUs (AMD EPYC).", "Our DFT code, r²SCAN+rVV10 single point (16 atoms, 25 k-points, spin-polarised): 37 s on 4 vCPUs (Intel Xeon).", "Our DFT code, r²SCAN+rVV10 single point (16 atoms, 108 k-points): 11 s on 16 vCPUs (Intel Xeon).", "Our DFT code, r²SCAN+rVV10 relaxation (16 atoms, 25 k-points, 5 steps): 14 s on 16 vCPUs (Intel Xeon).", "Our DFT code, r²SCAN+rVV10 single point with band energies (16 atoms, 25 k-points, bands at 28 k-points): 14 s on 16 vCPUs (Intel Xeon).", "Our DFT code, r²SCAN+rVV10 single point with band energies (16 atoms, 25 k-points, bands at 3 k-points): 22 s on 4 vCPUs (Intel Xeon).", "Together these used 15 vCPU-minutes."]}}